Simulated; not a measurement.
{"formula": "Sc2TiIn", "space_group": "Ama2", "property": "a calculation that gave no result", "of": {"calculation": "magnetocrystalline anisotropy", "settings": {"functional": "r2SCAN", "self-consistent": false}}, "method": {"name": "magnetocrystalline anisotropy, for the crystal as relaxed in r²SCAN", "program": "dft"}, "notes": ["The remaining notes are on the crystal's structure and ground state.", "r²SCAN can give a metal moments that are too large, or that the real one lacks, and can choose the wrong order."], "structure": {"cell": {"a": 5.074, "b": 11.08, "c": 6.146}, "sites": [["Sc", "4b", 0.25, 0.0782, 0], ["Sc", "4b", 0.25, 0.3239, 0.2455], ["Ti", "4b", 0.25, 0.0731, 0.5007], ["In", "4b", 0.25, 0.3334, 0.7478]], "relaxed_in": "r²SCAN", "starting_structure": "a calculated one from the Open Quantum Materials Database"}, "ground_state": {"method": "r²SCAN", "program": "dft", "energy_above_hull_meV_per_atom": 55, "magnetic_order": "ferromagnetic"}, "notes_on_the_results": {"notes": ["The anisotropy is not settled, since the spins' response to spin–orbit coupling could not be solved."]}, "run_times": {"this_calculation": ["r²SCAN single point with force-theorem magnetic anisotropy, stopped by an error (8 atoms, 256 k-points, spin-polarised): 81 s on 16 vCPUs (Intel Xeon)."]}}